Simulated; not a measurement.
{"formula": "K6Ti2OS6", "space_group": "P2_1/c", "property": "spin–orbit splittings at the band edges", "method": {"name": "r²SCAN with spin–orbit coupling", "program": "dft", "known_error": "In our tests on 11 semiconductors with no atom heavier than tellurium, r²SCAN's split-off energies were typically 5% under the measured ones (in Carrier and Wei, arXiv:cond-mat/0403409), while its gaps are usually too narrow, and its spin splittings have had only one test against measurement (Sakano et al., arXiv:1205.3005)."}, "notes": ["The bands, and so the gap, were made self-consistent with spin–orbit coupling, with no atom moved.", "The crystal has an inversion, which with time reversal keeps every level twofold, so no band's spins are split.", "Coordinates of k are in the reciprocal axes of the conventional cell.", "The remaining notes are on the crystal's structure and ground state.", "The gap in r²SCAN+rVV10 is typically 20 to 30% too narrow, by our tests."], "structure": {"cell": {"a": 13.235, "b": 10.273, "c": 12.882, "beta": 105.29}, "sites": [["K", "4e", 0.0086, 0.1591, 0.3978], ["K", "4e", 0.0841, 0.0223, 0.1623], ["K", "4e", 0.2011, 0.7403, 0.4371], ["K", "4e", 0.2847, 0.2171, 0.5858], ["K", "4e", 0.4059, 0.5464, 0.8269], ["K", "4e", 0.4683, 0.1702, 0.8971], ["Ti", "4e", 0.1806, 0.1311, 0.7953], ["Ti", "4e", 0.3397, 0.6071, 0.2173], ["O", "4e", 0.2872, 0.045, 0.7576], ["S", "4e", 0.0345, 0.1462, 0.6557], ["S", "4e", 0.145, 0.0549, 0.9456], ["S", "4e", 0.2218, 0.7302, 0.6966], ["S", "4e", 0.2456, 0.1689, 0.3353], ["S", "4e", 0.3764, 0.5715, 0.0601], ["S", "4e", 0.492, 0.6498, 0.3424]], "relaxed_in": "r²SCAN+rVV10", "starting_structure": "a measured one from the Crystallography Open Database"}, "values": {"r²SCAN_gap_without_the_coupling_eV": 2.84, "r²SCAN_gap_with_the_coupling_eV": 2.84, "valence_top_at": "near k = (0, 0.33, 0)", "conduction_bottom_at": "Γ", "valence_spin_splitting_meV": 0, "valence_spin_splitting_coefficient_α_eV_Å": 0, "conduction_spin_splitting_meV": 0, "conduction_spin_splitting_coefficient_α_eV_Å": 0}, "ground_state": {"method": "r²SCAN+rVV10", "program": "dft", "energy_above_hull_meV_per_atom": 0, "magnetic_order": "none"}, "notes_on_the_results": {"notes": ["Without the coupling, neither edge is a threefold level that lies clear of the other bands, so no split-off energy is given."]}, "run_times": {"this_property": ["r²SCAN single point, 2 runs (60 atoms): 13 s (8 k-points) and 39 s (24 k-points) on 16 vCPUs (Intel Xeon).", "r²SCAN single point with band energies, 2 runs (60 atoms, 8 k-points): 48 s (bands at 14 k-points) and 2.0 min (bands at 39 k-points) on 16 vCPUs (Intel Xeon).", "r²SCAN+SOC single point with band energies (60 atoms, 8 k-points, with a search for the band edges over many further k-points): 55 s on 16 vCPUs (AMD EPYC).", "Together these used 73 vCPU-minutes."]}}